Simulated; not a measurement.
{"formula": "LaAl", "space_group": "Cmcm", "property": "cell", "units": {"volume": "Å³ per atom", "a": "Å", "b": "Å", "c": "Å"}, "notes": ["A calculated cell leaves out zero-point and thermal expansion, unless its method names them.", "The starting structure is a calculated one from the Materials Project, with 8 atoms in the primitive cell.", "A method without structure_from relaxed the crystal itself. Its time sums all of its runs on this crystal, with any search of magnetic orders. A method with structure_from starts from that ground state, whose runs its time leaves out, and so does one with relaxed_again_from, which then relaxes the crystal by its own method. Runs on elements and free atoms, which many crystals share, are mostly left out too. Machines differ, so like runs' times can differ severalfold. K-points are counted before symmetry."], "calculated": {"learned potentials": [{"method": "MACE-MPA-0 (a learned potential that was trained on PBE), at its own relaxed structure and not DFT's", "program": "UPET 0.3.1; MACE 0.3.16; ASE 3.30", "calculation": "a look by learned potentials", "values": {"volume": 26.32}, "vCPU_hours": 0.6, "longest_run": "The learned potentials MACE-MPA-0, PET-MAD, PET-OMat and PET-OMATPES, relaxation in each (29 atoms): 46 s on 4 vCPUs (AMD EPYC)", "time_is_shared_with": ["PET-MAD", "PET-OMATPES", "PET-OMat"]}, {"method": "PET-MAD (a learned potential that was trained on r²SCAN), at its own relaxed structure and not DFT's", "program": "UPET 0.3.1; MACE 0.3.16; ASE 3.30", "calculation": "a look by learned potentials", "values": {"volume": 26.46}, "vCPU_hours": 0.6, "longest_run": "The learned potentials MACE-MPA-0, PET-MAD, PET-OMat and PET-OMATPES, relaxation in each (29 atoms): 46 s on 4 vCPUs (AMD EPYC)", "time_is_shared_with": ["PET-OMATPES", "PET-OMat", "MACE-MPA-0"]}, {"method": "PET-OMat (a learned potential that was trained on PBE), at its own relaxed structure and not DFT's", "program": "UPET 0.3.1; MACE 0.3.16; ASE 3.30", "calculation": "a look by learned potentials", "values": {"volume": 26.58}, "vCPU_hours": 0.6, "longest_run": "The learned potentials MACE-MPA-0, PET-MAD, PET-OMat and PET-OMATPES, relaxation in each (29 atoms): 46 s on 4 vCPUs (AMD EPYC)", "time_is_shared_with": ["PET-MAD", "PET-OMATPES", "MACE-MPA-0"]}, {"method": "PET-OMATPES (a learned potential that was trained on r²SCAN), at its own relaxed structure and not DFT's", "program": "UPET 0.3.1; MACE 0.3.16; ASE 3.30", "calculation": "a look by learned potentials", "values": {"volume": 26.49}, "vCPU_hours": 0.6, "longest_run": "The learned potentials MACE-MPA-0, PET-MAD, PET-OMat and PET-OMATPES, relaxation in each (29 atoms): 46 s on 4 vCPUs (AMD EPYC)", "time_is_shared_with": ["PET-MAD", "PET-OMat", "MACE-MPA-0"]}], "the local density approximation": [{"method": "LDA", "program": "our DFT code", "values": {"volume": 24.73, "a": 9.301, "b": 7.622, "c": 5.582}, "vCPU_hours": 0.14, "longest_run": "Our DFT code, LDA relaxation (8 atoms, 180 k-points, 6 steps): 23 s on 4 vCPUs (Intel Xeon)"}], "GGAs": [{"method": "AM05", "program": "VASP 6.6.1", "values": {"volume": 25.48, "a": 9.367, "b": 7.686, "c": 5.662}}, {"method": "BLYP", "program": "our DFT code", "values": {"volume": 28.1, "a": 9.652, "b": 7.88, "c": 5.911}, "vCPU_hours": 0.15, "longest_run": "Our DFT code, BLYP relaxation (8 atoms, 180 k-points, 6 steps): 24 s on 4 vCPUs (Intel Xeon)"}, {"method": "PBE", "program": "VASP 6.6.1", "values": {"volume": 26.54, "a": 9.479, "b": 7.769, "c": 5.767}}, {"method": "PBE", "program": "our DFT code", "values": {"volume": 26.56, "a": 9.488, "b": 7.773, "c": 5.761}, "vCPU_hours": 0.13, "longest_run": "Our DFT code, PBE relaxation (8 atoms, 180 k-points, 6 steps): 25 s on 4 vCPUs (Intel Xeon)"}, {"method": "PBEsol", "program": "our DFT code", "values": {"volume": 25.46, "a": 9.372, "b": 7.688, "c": 5.653}, "vCPU_hours": 0.13, "longest_run": "Our DFT code, PBEsol single point with band energies (8 atoms, 240 k-points, bands at 197 k-points): 25 s on 4 vCPUs (Intel Xeon)"}, {"method": "PBEsol", "program": "VASP 6.6.1", "values": {"volume": 25.45, "a": 9.365, "b": 7.683, "c": 5.658}}, {"method": "revPBE", "program": "our DFT code", "values": {"volume": 27.11, "a": 9.547, "b": 7.821, "c": 5.81}, "vCPU_hours": 0.15, "longest_run": "Our DFT code, revPBE relaxation (8 atoms, 180 k-points, 5 steps): 24 s on 4 vCPUs (Intel Xeon)"}, {"method": "RPBE", "program": "our DFT code", "values": {"volume": 27.33, "a": 9.566, "b": 7.837, "c": 5.832}, "vCPU_hours": 0.14, "longest_run": "Our DFT code, RPBE relaxation (8 atoms, 180 k-points, 6 steps): 19 s on 4 vCPUs (Intel Xeon)"}], "GGAs with dispersion forces": [{"method": "BEEF-vdW", "program": "VASP 6.6.1", "values": {"volume": 26.62, "a": 9.51, "b": 7.762, "c": 5.771}}, {"method": "optB86b-vdW", "program": "VASP 6.6.1", "values": {"volume": 25.98, "a": 9.418, "b": 7.723, "c": 5.714}}, {"method": "optB88-vdW", "program": "VASP 6.6.1", "values": {"volume": 26.44, "a": 9.468, "b": 7.756, "c": 5.762}}, {"method": "PBE+D3", "program": "our DFT code", "values": {"volume": 25.41, "a": 9.377, "b": 7.668, "c": 5.653}, "vCPU_hours": 0.12, "longest_run": "Our DFT code, PBE+D3 single point with band energies (8 atoms, 240 k-points, bands at 197 k-points): 23 s on 4 vCPUs (Intel Xeon)"}, {"method": "rev-vdW-DF2", "program": "VASP 6.6.1", "values": {"volume": 26.04, "a": 9.424, "b": 7.728, "c": 5.72}}, {"method": "revPBE+D3", "program": "our DFT code", "values": {"volume": 25.05, "a": 9.349, "b": 7.631, "c": 5.617}, "vCPU_hours": 0.13, "longest_run": "Our DFT code, revPBE+D3 single point with band energies (8 atoms, 240 k-points, bands at 197 k-points): 25 s on 4 vCPUs (Intel Xeon)"}, {"method": "rVV10", "program": "VASP 6.6.1", "values": {"volume": 26.79, "a": 9.539, "b": 7.766, "c": 5.787}}, {"method": "vdW-DF-cx", "program": "VASP 6.6.1", "values": {"volume": 25.66, "a": 9.385, "b": 7.702, "c": 5.681}}, {"method": "vdW-DF2", "program": "VASP 6.6.1", "values": {"volume": 28.3, "a": 9.681, "b": 7.881, "c": 5.935}}, {"method": "vdW-DF3-opt2", "program": "VASP 6.6.1", "values": {"volume": 25.9, "a": 9.411, "b": 7.716, "c": 5.707}}], "meta-GGAs": [{"method": "LAK", "program": "VASP 6.6.1", "values": {"volume": 27.69, "a": 9.566, "b": 7.857, "c": 5.895}}, {"method": "MS2", "program": "VASP 6.6.1", "values": {"volume": 25.95, "a": 9.411, "b": 7.714, "c": 5.719}}, {"method": "revTPSS", "program": "VASP 6.6.1", "values": {"volume": 25.82, "a": 9.404, "b": 7.711, "c": 5.697}}, {"method": "r²SCAN", "program": "our DFT code", "values": {"volume": 26.56, "a": 9.473, "b": 7.793, "c": 5.756}, "vCPU_hours": 0.15, "longest_run": "Our DFT code, r²SCAN single point (8 atoms, 420 k-points): 19 s on 4 vCPUs (AMD EPYC)"}, {"method": "r²SCAN", "program": "VASP 6.6.1", "values": {"volume": 26.53, "a": 9.461, "b": 7.787, "c": 5.762}}, {"method": "r²SCAN", "program": "ABINIT 10.8.3", "values": {"volume": 26.61, "a": 9.471, "b": 7.791, "c": 5.77}}, {"method": "r²SCAN+D3", "program": "our DFT code", "values": {"volume": 26.04, "a": 9.422, "b": 7.747, "c": 5.708}, "vCPU_hours": 0.17, "longest_run": "Our DFT code, r²SCAN+D3 single point (8 atoms, 448 k-points): 25 s on 4 vCPUs (Intel Xeon)"}, {"method": "r²SCAN+D4", "program": "our DFT code", "values": {"volume": 26.29, "a": 9.444, "b": 7.769, "c": 5.731}, "vCPU_hours": 0.21, "longest_run": "Our DFT code, r²SCAN+D4 single point (8 atoms, 420 k-points): 25 s on 4 vCPUs (Intel Xeon)"}, {"method": "r²SCAN+rVV10", "program": "our DFT code", "values": {"volume": 26.25, "a": 9.44, "b": 7.767, "c": 5.727}, "vCPU_hours": 0.17, "longest_run": "Our DFT code, r²SCAN+rVV10 single point (8 atoms, 420 k-points): 25 s on 4 vCPUs (Intel Xeon)"}, {"method": "SCAN", "program": "VASP 6.6.1", "values": {"volume": 26.37, "a": 9.442, "b": 7.763, "c": 5.756}}], "hybrid functionals": [{"method": "B3LYP", "program": "our DFT code", "values": {"volume": 27.71, "a": 9.584, "b": 7.861, "c": 5.885}, "vCPU_hours": 1.1, "longest_run": "Our DFT code, B3LYP relaxation (8 atoms, 75 k-points, 5 steps): 3.6 min on 16 vCPUs (AMD EPYC)"}, {"method": "HSE06", "program": "our DFT code", "values": {"volume": 26.6, "a": 9.457, "b": 7.792, "c": 5.776}, "vCPU_hours": 0.83, "longest_run": "Our DFT code, HSE06 relaxation (8 atoms, 75 k-points, 4 steps): 2.6 min on 16 vCPUs (AMD EPYC)"}, {"method": "HSE06", "program": "VASP 6.6.1", "values": {"volume": 26.55, "a": 9.458, "b": 7.744, "c": 5.799}}, {"method": "HSE06+D3", "program": "our DFT code", "values": {"volume": 24.89, "a": 9.289, "b": 7.627, "c": 5.622}, "vCPU_hours": 0.86, "longest_run": "Our DFT code, HSE06+D3 relaxation (8 atoms, 75 k-points, 5 steps): 2.6 min on 16 vCPUs (AMD EPYC)"}, {"method": "HSEsol", "program": "our DFT code", "values": {"volume": 25.89, "a": 9.374, "b": 7.734, "c": 5.713}, "vCPU_hours": 1.4, "longest_run": "Our DFT code, HSEsol relaxation (8 atoms, 75 k-points, 4 steps): 4.6 min on 16 vCPUs (AMD EPYC)"}, {"method": "PBE0", "program": "our DFT code", "values": {"volume": 26.56, "a": 9.462, "b": 7.791, "c": 5.765}, "vCPU_hours": 1.2, "longest_run": "Our DFT code, PBE0 relaxation (8 atoms, 75 k-points, 4 steps): 4.0 min on 16 vCPUs (Intel Xeon)"}, {"method": "r²SCAN0", "program": "our DFT code", "values": {"volume": 26.63, "a": 9.439, "b": 7.816, "c": 5.776}, "vCPU_hours": 1.4, "longest_run": "Our DFT code, r²SCAN0 relaxation (8 atoms, 75 k-points, 4 steps): 4.6 min on 16 vCPUs (AMD EPYC)"}, {"method": "r²SCANh", "program": "our DFT code", "values": {"volume": 26.56, "a": 9.452, "b": 7.809, "c": 5.757}, "vCPU_hours": 0.84, "longest_run": "Our DFT code, r²SCANh relaxation (8 atoms, 75 k-points, 3 steps): 2.6 min on 16 vCPUs (Intel Xeon)"}]}, "without_a_value": [{"methods": ["r²SCAN-L in VASP"], "why": "Our set-up doesn't run it."}, {"methods": ["OFR2 in VASP"], "why": "Our set-up doesn't run it."}]}